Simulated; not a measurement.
{"formula": "Ti4Zn5Al2", "space_group": "P2/m", "property": "altermagnetism and spin splitting", "method": {"name": "r²SCAN", "program": "our DFT code", "known_error": "Its classing of a given order agreed with a second analysis for all 137 antiferromagnets in our tests, so it is as sure as the calculated order and structure."}, "notes": ["In the calculated order, spins are parallel out to 3.98 Å, and opposed in all of the Ti1–Ti2 pairs at 4.21 Å and in all of the Ti1–Ti1 pairs at 4.24 Å. An element's sites are numbered as they come in the structure. The real crystal's pattern can be another.", "The remaining notes are on the crystal's structure and ground state.", "r²SCAN can give a metal moments that are too large, or that the real one lacks, and can choose the wrong order."], "caution": "The crystal's structure or ground state is in some doubt; see the notes after the results.", "structure": {"cell": {"a": 6.746, "b": 2.858, "c": 8.937, "beta": 93.72}, "sites": [["Ti", "2m", 0.1977, 0, 0.5514], ["Ti", "2m", 0.3541, 0, 0.0979], ["Zn", "1b", 0, 0.5, 0], ["Zn", "2n", 0.0746, 0.5, 0.2855], ["Zn", "2n", 0.2932, 0.5, 0.8301], ["Al", "2n", 0.4463, 0.5, 0.3614]], "relaxed_in": "r²SCAN", "starting_structure": "a calculated one from the Alexandria database"}, "values": {"is_altermagnet": false, "largest_spin_moment_within_a_sphere_μB": 0.76}, "ground_state": {"method": "r²SCAN", "program": "our DFT code", "energy_above_hull_meV_per_atom": 107, "magnetic_order": "antiferromagnetic", "kind_of_order_is_decided_in_this_method": false}, "repeats": [{"of": "an analysis of altermagnetism", "report": ["VASP calculated it again in r²SCAN, from its magnetic order and with no atom moved. The largest moment in an atom's sphere is 0.77 μB, where it was 0.76.", "Spin symmetry: it isn't an altermagnet, since a translation takes one spin's atoms to the other's, which makes the two spins' bands the same at every k-point. None of the orders that the ground state searched is one.", "VASP made no search of its own for magnetic orders."], "run_times": {"this_calculation": ["VASP, r²SCAN single point (22 atoms, 21 k-points, spin-polarised, light settings): 72 min on 4 vCPUs (AMD EPYC).", "VASP, r²SCAN single point (22 atoms, 140 k-points, spin-polarised): 46 min on 16 vCPUs (AMD EPYC).", "Together these used 17 vCPU-hours."]}}], "notes_on_the_results": {"notes": ["It isn't an altermagnet, since a translation takes one spin's atoms to the other's, which makes the two spins' bands the same at every k-point. None of the orders that were searched is one.", "The remaining notes are on the crystal's structure and ground state.", "The magnetic order is undecided, since the lowest states are too close to rank with confidence."]}}